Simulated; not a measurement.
{"formula": "LaScPt", "space_group": "P4/nmm", "property": "relaxed structure and formation energy", "method": {"name": "r²SCAN", "program": "dft", "known_error": "On alloys and other crystals with few anions or none in our tests, it missed measured formation enthalpies by 0.05 eV per atom and volumes by 1.5% on average. Its competing phases and elements may have used any of our builds. Put on one zero, their energies agreed within 0.13 meV per atom in nine of ten, but about one magnetic run in fifty ended in another state."}, "notes": ["A learned potential took the relaxation's first steps, and DFT finished it. No distortion of lower symmetry was looked for, except any that an order of spins or orbitals brings, so the crystal may be unstable against one.", "The values with spin–orbit coupling rest on a further run, with no atom moved. All the others leave it out.", "The hull is built from a list of measured and predicted phases of these elements, in the same method. Most of those were relaxed by a learned potential and then loosely by DFT, which in a few left the potential's cell as it was.", "In our tests the cohesive energies of 22 transition metals missed by 0.4 eV per atom on average, and a compound carries its elements' errors in proportion.", "The states at the Fermi level are averaged over about 0.1 eV.", "The formation energy is relative to double hcp La, hcp Sc (ferromagnetic in r²SCAN, unlike the real metal; the moments lower that metal by about 40 meV per Sc atom) and fcc Pt."], "structure": {"origin_choice": 2, "cell": {"a": 4.674, "c": 6.846}, "sites": [["La", "2c", 0.25, 0.25, 0.3778], ["Sc", "2a", 0.75, 0.25, 0], ["Pt", "2c", 0.25, 0.25, 0.7925]], "relaxed_in": "r²SCAN", "before_relaxation": {"source": "a calculated one from the Alexandria database", "space_group": "C2/m", "cell": {"a": 6.547, "b": 6.547, "c": 7.002, "beta": 91.19}, "sites": [["La", "4i", 0.2504, 0, 0.3784], ["Sc", "4g", 0, 0.2516, 0], ["Pt", "4i", 0.2415, 0, 0.7893]]}}, "values": {"formation_energy_eV_per_atom": -0.987, "energy_above_hull_meV_per_atom": 0, "cohesive_energy_eV_per_atom": 5.53, "band_gap_eV": 0.0, "states_at_fermi_level_per_eV_per_atom": 1.07, "unenhanced_sommerfeld_coefficient_mJ_per_K2_per_mol_of_atoms": 2.53, "density_g_per_cm3": 8.42, "volume_Å3_per_atom": 24.92, "magnetic_order": "none", "formation_energy_with_spin_orbit_eV_per_atom": -0.989, "band_gap_with_spin_orbit_eV": 0.0, "states_at_fermi_level_with_spin_orbit_per_eV_per_atom": 1.03, "dimensions_of_bonding": 3, "is_polar": false, "nearest_neighbours_Å": {"Sc–Pt": 2.73, "La–Pt": 2.84}, "neighbours": {"La": "5 Pt (1 at 2.84 and 4 at 3.50 Å), 4 Sc at 3.49 Å and 4 La at 3.70 Å", "Sc": "4 Pt at 2.73 Å, 4 Sc at 3.30 Å and 4 La at 3.49 Å [distorted cuboctahedron]", "Pt": "4 Sc at 2.73 Å and 5 La (1 at 2.84 and 4 at 3.50 Å)"}, "lowest_mixture_of_other_formulas": [{"formula": "Sc2Pt", "space_group": "Pnma", "share_of_atoms": 0.5, "formation_energy_eV_per_atom": -1.047, "structure_is_from": "the Materials Project"}, {"formula": "La7Pt3", "space_group": "P6_3mc", "share_of_atoms": 0.37, "formation_energy_eV_per_atom": -0.844, "structure_is_from": "the Materials Project"}, {"formula": "La4Pt3", "space_group": "R-3c", "share_of_atoms": 0.13, "formation_energy_eV_per_atom": -1.126, "structure_is_from": "Alexandria"}], "energy_above_that_mixture_meV_per_atom": -5}, "notes_on_the_results": {"notes": ["The crystal's relaxation began in space group C2/m with 6 atoms in the primitive cell, and ended within 0.03 Å of the higher symmetry of space group P4/nmm.", "No other structure of this formula was found to lie lower.", "No lower state came from starting with parallel or opposed spins."]}, "run_times": {"relaxation_and_ground_state": ["The learned potential PET-MAD, first guess at the structure, which DFT may not use (6 atoms): 11 s on 4 vCPUs (Intel Xeon).", "r²SCAN single point, 11 runs (6 atoms): from 11 s (216 k-points, light settings) to 26 s (216 k-points, spin-polarised, light settings) on 4 vCPUs (AMD EPYC), summing to 3.1 min.", "r²SCAN single point, 6 runs (spin-polarised, light settings): from 14 s (6 atoms, 216 k-points) to 21 s (12 atoms, 128 k-points) on 16 vCPUs (AMD EPYC), summing to 1.7 min.", "r²SCAN relaxation, 2 runs (6 atoms): 13 s (256 k-points, 7 steps) and 24 s (576 k-points, 5 steps) on 16 vCPUs (AMD EPYC).", "r²SCAN single point with band energies (6 atoms, 300 k-points, bands at 392 k-points): 13 s on 16 vCPUs (AMD EPYC).", "r²SCAN single point with density of states (6 atoms, 108 k-points, 864-point k-mesh for the density of states): 10 s on 16 vCPUs (AMD EPYC).", "r²SCAN+SOC single point with density of states (6 atoms, 108 k-points, 864-point k-mesh for the density of states): 26 s on 16 vCPUs (AMD EPYC).", "Together these used 63 vCPU-minutes."]}}